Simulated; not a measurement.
{"formula": "In2O3", "space_group": "Ia-3", "property": "a dopant's or impurity's charge states, levels and formation energy", "of": {"defect": "S on O's site"}, "series": ["Guests on O's site in In2O3 (Ia-3)", "S on O's site in different crystals"], "results": {"r²SCAN": {"method": {"name": "r²SCAN supercell at one k-point, searched from several starting structures in PBEsol, corrected for its size, and set against HSE06's band edges, with the energies of the states that are stable or nearly so from a larger supercell of 160 atoms", "program": "VASP 6.6.1 for the supercells and the alignment of the band edges, and our DFT code for the host's permittivities, gap in HSE06 and competing phases, with our own scripts for the search, the relaxations and the size correction", "known_error": "As it's run here, against 16 measured levels of s and p elements on a site (12 in Si or Ge), this method was 0.09 eV off on average, or 7% of the gap (34% at worst), where guessing mid-gap is 31% off. That passed our mark. It gave no value for 2 more. The tests of the method as it's run here weren't blind: the calculation, and our rules for which values count, were refined after results on those cases had been seen, though nothing was fitted to them. Formation energies were checked only for 8 interstitial 3d metals in Si, and were 0.43 eV (16%) from measured ones on average, and mostly too low.", "formation_energies": "They are VASP's, all lowered by 0.20 eV, which is our DFT code's difference from it on single points at a charge of +2, each with its own elements. That is because VASP's PAW files here are lighter. At a charge of +6 the shifted energy still lies about 0.19 eV above our DFT code's."}, "values": {"host_band_gap_in_HSE06_eV": 2.6, "stable_charges": [6, 4, 2, 0], "further_charges_may_be_stable": true, "transition_levels": [{"charges": "+6/+4", "above_valence_band_eV": 0.75, "below_conduction_band_eV": 1.85}, {"charges": "+4/+2", "above_valence_band_eV": 1.1, "below_conduction_band_eV": 1.51}, {"charges": "+2/0", "above_valence_band_eV": 1.49, "below_conduction_band_eV": 1.11}], "formation_energy_with_fermi_level_at_valence_band_top_eV": {"+6": -3.36, "+5": -2.34, "+4": -1.86, "+3": 0.18, "+2": 0.34, "+1": 2.15, "0": 3.32}, "formation_energy_with_fermi_level_in_mid_gap_eV": 2.94, "growth_for_these_energies": {"chemical_potentials_from_elements_at_0_K_eV": {"S": 0.0, "O": 0.0}}, "capture_of_a_carrier": {"charge_before": 1, "captures": "electron", "zero_phonon_line_eV": 1.44, "relaxation_energy_eV": 1.04, "mean_phonon_energy_meV": 48, "huang_rhys_factor": 21.6, "classical_barrier_to_nonradiative_capture_eV": 0.04, "emission_peak_if_radiative_eV": null, "emission_width_at_300_K_eV": null}}, "bader_charges": {"method": "Bader's partition of r²SCAN's density in our DFT code, on VASP's structures and spins, in units of e. They are usually much smaller than formal charges.", "by_the_cell's_charge": {"+6": {"guest": 2.57, "atom_that_it_replaces": -1.3, "nearest_neighbours": [{"element": "O", "count": 3, "mean_charge": -1.34, "in_the_perfect_crystal": -1.3}]}, "+4": {"guest": 1.2, "atom_that_it_replaces": -1.3, "nearest_neighbours": [{"element": "O", "count": 2, "mean_charge": -1.27, "in_the_perfect_crystal": -1.3}]}, "+2": {"guest": -0.1, "atom_that_it_replaces": -1.3, "nearest_neighbours": [{"element": "O", "count": 1, "mean_charge": -1.16, "in_the_perfect_crystal": -1.3}]}, "0": {"guest": -0.98, "atom_that_it_replaces": -1.3, "nearest_neighbours": [{"element": "In", "count": 4, "mean_charge": 1.88, "in_the_perfect_crystal": 1.96}, {"element": "O", "count": 1, "mean_charge": -1.3, "in_the_perfect_crystal": -1.3}]}}}, "second_code": {"method": "Our DFT code repeated the stable states in r²SCAN as single points on VASP's structures and spins, with its own PAW files and its own energies of the elements. It then searched each for a lower electronic state, with the spin free and the atoms held. The structures, the band edges, any change in a larger supercell and any hydrogen-like estimate are taken from the first calculation, so those aren't checked.", "levels_above_valence_band": {"(+6/+4)": {"VASP_eV": 0.75, "dft_eV": 0.82, "difference_as_percent_of_the_gap": 2.6}, "(+4/+2)": {"VASP_eV": 1.1, "dft_eV": 1.12, "difference_as_percent_of_the_gap": 1.1}, "(+2/0)": {"VASP_eV": 1.49, "dft_eV": 1.51, "difference_as_percent_of_the_gap": 1.0}}, "formation_energy_from_the_elements_in_mid_gap": {"VASP_eV": 3.15, "dft_eV": 2.94, "difference_as_percent": -6.5}, "search_by_charge": {"+6": "It found no state more than 0.05 eV lower.", "+4": "It found no state more than 0.05 eV lower.", "+2": "It found no state more than 0.05 eV lower.", "0": "It found no state more than 0.05 eV lower."}}}, "HSE06": {"method": {"name": "HSE06 supercell at one k-point, with the atoms relaxed from where r²SCAN left them after a search in PBEsol, and corrected for its size, with r²SCAN's changes of energy in a larger supercell of 160 atoms", "program": "Our DFT code, after the semilocal runs in VASP 6.6.1, with our own scripts for the search, the relaxations and the size correction", "known_error": "As it's run here, against 18 measured levels of s and p elements on a site (13 in Si or Ge), this method was 0.08 eV off on average, or 9% of the gap (36% at worst), and mostly too high, where guessing mid-gap is 32% off. That passed our mark. The tests of the method as it's run here weren't blind: the calculation, and our rules for which values count, were refined after results on those cases had been seen, though nothing was fitted to them."}, "values": {"host_band_gap_eV": 2.61, "stable_charges": [6, 4, 2, 0], "further_charges_may_be_stable": true, "transition_levels": [{"charges": "+6/+4", "above_valence_band_eV": 0.91, "below_conduction_band_eV": 1.7}, {"charges": "+4/+2", "above_valence_band_eV": 1.15, "below_conduction_band_eV": 1.45}, {"charges": "+2/0", "above_valence_band_eV": 1.54, "below_conduction_band_eV": 1.06}]}}, "DD-RSH-CAM": {"method": {"name": "DD-RSH-CAM supercell at one k-point, with the atoms relaxed from where r²SCAN left them after a search in PBEsol, and corrected for its size, with r²SCAN's changes of energy in a larger supercell of 160 atoms", "program": "Our DFT code, after the semilocal runs in VASP 6.6.1, with our own scripts for the search, the relaxations and the size correction", "known_error": "As it's run here, against 16 measured levels of s and p elements on a site (13 in Si or Ge), this method was 0.10 eV off on average, or 10% of the gap (42% at worst), and mostly too high, where guessing mid-gap is 31% off. That passed our mark. It gave no value for 2 more. The tests of the method as it's run here weren't blind: the calculation, and our rules for which values count, were refined after results on those cases had been seen, though nothing was fitted to them."}, "values": {"host_band_gap_eV": 3.68, "stable_charges": [6, 4, 2, 0], "further_charges_may_be_stable": true, "transition_levels": [{"charges": "+6/+4", "above_valence_band_eV": 1.85, "below_conduction_band_eV": 1.82}, {"charges": "+4/+2", "above_valence_band_eV": 1.99, "below_conduction_band_eV": 1.69}, {"charges": "+2/0", "above_valence_band_eV": 2.37, "below_conduction_band_eV": 1.3}]}}}, "agreement": "The functionals r²SCAN, HSE06 and DD-RSH-CAM agree that this defect can turn positive (a donor level), and that it is stable at a charge of +6, +4, +2 and 0. A level counts here however deep it is, and needn't dope the crystal. Further charges may be stable in each. Of the levels that can be compared, (+6/+4) differs most: r²SCAN, HSE06 and DD-RSH-CAM put it 29%, 35% and 50% of the way up their gaps, and differ by 21% of the gap. These results aren't independent: the hybrids start from r²SCAN's structures and spins, or from each other's, and try no other charge, and r²SCAN takes HSE06's band edges.", "formation_energy_from_the_elements_in_mid_gap": {"about": "The guest comes from its element at 0 K, and any atom that it replaces returns to its own, so no compound limits their chemical potentials. The Fermi level is in the middle of HSE06's gap, and each method has its own lowest charge there. The elements have r²SCAN's structures and magnetic orders in each method, but for weak moments and moves worth under 0.05 eV, and any change that r²SCAN found in a larger supercell is added in each. Unless it's noted otherwise, the r²SCAN and rev-vdW-DF2 values are VASP's, shifted by our DFT code's difference from it on single points in r²SCAN. The HSE06 value comes from the same code and supercells as its levels, with no dispersion forces. The rev-vdW-DF2 value comes from single points in VASP on r²SCAN's structures and spins, at each charge within 0.5 eV of the lowest in r²SCAN. HSE06's and rev-vdW-DF2's formation energies haven't been checked against measurements. The shift of VASP's values is 0.20 eV downwards.", "r²SCAN": {"program": "VASP, shifted towards our DFT code", "charge": 2, "energy_eV": 2.94}, "HSE06": {"program": "our DFT code", "charge": 2, "energy_eV": 2.62, "by_charge_with_fermi_level_at_valence_band_top_eV": {"+6": -4.1, "+4": -2.29, "+2": 0.02, "0": 3.1}}, "rev-vdW-DF2": {"program": "VASP, shifted towards our DFT code", "charge": 2, "energy_eV": 2.89}, "agreement": {"on_the_sign": "they agree", "spread_eV": 0.32, "spread_as_percent_of_the_mean_size": 11}}, "explaining_quantities": {"about": "These are for the first supercell, and the charges that came out stable, except those whose energy is only an estimate. Each functional relaxes from the last one's structure, and stops once it's predicted to gain under 8 meV more (16 in r²SCAN, after its first step), so distances may be a few hundredths of an Å off its own minimum, or still the last one's. One k-point can split bonds that should be equal, by as much as 6% for a soft centre in a narrow gap, and so a splitting of that size doesn't show a real distortion. A guest's move off its site may be false too. Orbitals are Kohn–Sham ones at the supercell's one k-point, which misses the band edges, and count from that functional's own valence-band top with no correction for the cell's charge, so they aren't transition levels. The nearest atoms needn't all be bonded.", "host_band_edges_on_r²SCAN's_structure_with_the_mean_potentials_aligned": {"r²SCAN": {"valence_band_top_eV": 0.0, "conduction_band_bottom_eV": 1.66}, "HSE06": {"valence_band_top_eV": -0.75, "conduction_band_bottom_eV": 1.85}}, "host_static_permittivity_in_r²SCAN_principal_values": [10.5, 10.5, 10.5], "r²SCAN": {"moments_and_shares": "within VASP's atomic spheres", "nearest_atoms_of_the_replaced_atom_Å": {"In": [2.14, 2.18, 2.21, 2.23]}, "by_charge": {"+6": {"nearest_atoms_Å": {"O": [1.51, 1.56, 1.56, 2.87]}, "guest_off_its_site_Å": 1.89, "largest_move_of_a_host_atom_Å": 1.57, "the_cell's_moment_μB": 0, "highest_filled_orbital": {"eV": -0.03, "percent_on_the_guest": 0}, "lowest_empty_orbital": {"eV": 2.18, "percent_on_the_guest": 2}}, "+4": {"nearest_atoms_Å": {"O": [1.6, 1.61, 2.94], "In": [2.56]}, "guest_off_its_site_Å": 1.88, "largest_move_of_a_host_atom_Å": 1.52, "the_cell's_moment_μB": 0, "highest_filled_orbital": {"eV": 0.66, "percent_on_the_guest": 33}, "lowest_empty_orbital": {"eV": 2.29, "percent_on_the_guest": 2}}, "+2": {"nearest_atoms_Å": {"O": [1.7], "In": [2.36, 2.63, 2.64]}, "guest_off_its_site_Å": 0.94, "largest_move_of_a_host_atom_Å": 0.55, "the_cell's_moment_μB": 0, "highest_filled_orbital": {"eV": 0.1, "percent_on_the_guest": 22}, "lowest_empty_orbital": {"eV": 2.54, "percent_on_the_guest": 2}}, "0": {"nearest_atoms_Å": {"In": [2.34, 2.41, 2.42, 2.48], "O": [2.84, 2.92]}, "guest_off_its_site_Å": 0.24, "largest_move_of_a_host_atom_Å": 0.3, "the_cell's_moment_μB": 0, "highest_filled_orbital": {"eV": 0.4, "percent_on_the_guest": 24}, "lowest_empty_orbital": {"eV": 2.67, "percent_on_the_guest": 1}}}}, "HSE06": {"moments_and_shares": "Hirshfeld's and Voronoi's, in our DFT code", "nearest_atoms_of_the_replaced_atom_Å": {"In": [2.14, 2.18, 2.21, 2.23]}, "by_charge": {"+6": {"nearest_atoms_Å": {"O": [1.5, 1.54, 1.55], "In": [2.89]}, "guest_off_its_site_Å": 1.91, "largest_move_of_a_host_atom_Å": 1.52, "the_cell's_moment_μB": 0, "highest_filled_orbital": {"eV": -0.04, "percent_on_the_guest": 0}, "lowest_empty_orbital": {"eV": 3.19, "percent_on_the_guest": 1}}, "+4": {"nearest_atoms_Å": {"O": [1.58, 1.59, 2.98], "In": [2.53]}, "guest_off_its_site_Å": 1.91, "largest_move_of_a_host_atom_Å": 1.42, "the_cell's_moment_μB": 0, "highest_filled_orbital": {"eV": 0.88, "percent_on_the_guest": 39}, "lowest_empty_orbital": {"eV": 3.27, "percent_on_the_guest": 2}}, "+2": {"nearest_atoms_Å": {"O": [1.66], "In": [2.36, 2.62, 2.63]}, "guest_off_its_site_Å": 0.95, "largest_move_of_a_host_atom_Å": 0.57, "the_cell's_moment_μB": 0, "highest_filled_orbital": {"eV": 0.22, "percent_on_the_guest": 29}, "lowest_empty_orbital": {"eV": 3.5, "percent_on_the_guest": 1}}, "0": {"nearest_atoms_Å": {"In": [2.35, 2.42, 2.43, 2.48], "O": [2.86, 2.91]}, "guest_off_its_site_Å": 0.22, "largest_move_of_a_host_atom_Å": 0.31, "the_cell's_moment_μB": 0, "highest_filled_orbital": {"eV": 0.53, "percent_on_the_guest": 34}, "lowest_empty_orbital": {"eV": 3.62, "percent_on_the_guest": 1}}}}, "DD-RSH-CAM": {"moments_and_shares": "Hirshfeld's and Voronoi's, in our DFT code", "nearest_atoms_of_the_replaced_atom_Å": {"In": [2.14, 2.18, 2.21, 2.22]}, "by_charge": {"+6": {"nearest_atoms_Å": {"O": [1.48, 1.52, 1.52], "In": [2.87]}, "guest_off_its_site_Å": 1.94, "largest_move_of_a_host_atom_Å": 1.49, "the_cell's_moment_μB": 0, "highest_filled_orbital": {"eV": -0.05, "percent_on_the_guest": 0}, "lowest_empty_orbital": {"eV": 4.3, "percent_on_the_guest": 1}}, "+4": {"nearest_atoms_Å": {"O": [1.56, 1.56], "In": [2.5, 2.99]}, "guest_off_its_site_Å": 1.91, "largest_move_of_a_host_atom_Å": 1.3, "the_cell's_moment_μB": 0, "highest_filled_orbital": {"eV": 1.04, "percent_on_the_guest": 41}, "lowest_empty_orbital": {"eV": 4.37, "percent_on_the_guest": 2}}, "+2": {"nearest_atoms_Å": {"O": [1.63], "In": [2.37, 2.63, 2.65]}, "guest_off_its_site_Å": 0.98, "largest_move_of_a_host_atom_Å": 0.58, "the_cell's_moment_μB": 0, "highest_filled_orbital": {"eV": 0.41, "percent_on_the_guest": 40}, "lowest_empty_orbital": {"eV": 4.6, "percent_on_the_guest": 1}}, "0": {"nearest_atoms_Å": {"In": [2.35, 2.42, 2.44, 2.49], "O": [2.88, 2.92]}, "guest_off_its_site_Å": 0.22, "largest_move_of_a_host_atom_Å": 0.31, "the_cell's_moment_μB": 0, "highest_filled_orbital": {"eV": 0.68, "percent_on_the_guest": 39}, "lowest_empty_orbital": {"eV": 4.72, "percent_on_the_guest": 1}}}}}, "structure": {"host": {"relaxed_in": "r²SCAN", "relaxed_by": "our DFT code", "cell": {"a": 10.157}, "sites": [["In", "8a", 0, 0, 0], ["In", "24d", 0.2839, 0, 0.25], ["O", "48e", 0.0954, 0.1401, 0.6322]], "starting_structure": "a measured one from the Crystallography Open Database"}, "defect_in_r²SCAN": {"supercell_vectors_Å": [[0.0, 0.0, -10.157], [0.0, 10.157, 0.0], [10.157, 0.0, 0.0]], "the_16_nearest_atoms_from_the_guest_by_charge_Å": {"+6": [["O", -0.59, 0.61, -1.25], ["O", -0.67, -1.39, 0.21], ["O", -0.64, 0.67, 1.26], ["O", 2.11, -1.95, -0.11], ["In", -2.55, -0.52, 1.3], ["In", 1.59, -1.43, -2.08], ["In", 0.72, 2.33, 1.75], ["O", -0.22, 3.23, 0.15], ["In", -1.94, 2.4, -1.08], ["O", -0.38, -1.91, -2.63], ["In", 2.9, -0.62, 1.41], ["O", 2.03, 0.55, -2.57], ["O", -3.21, 0.84, -0.27], ["O", 1.9, 0.85, 2.74], ["In", 0.78, -3.2, 1.1], ["In", -1.93, -2.74, -1.26]], "+4": [["O", -0.83, -1.21, 0.65], ["O", -0.83, 0.65, -1.22], ["In", 1.49, -1.46, -1.49], ["O", 2.06, -2.05, 0.47], ["O", 2.03, 0.5, -2.1], ["O", -0.46, -2.09, -2.06], ["In", 0.44, 1.96, 2.31], ["In", -2.04, 2.35, -0.57], ["In", -2.44, -0.53, 1.97], ["O", -0.36, 3.08, 0.72], ["O", -0.82, 0.34, 3.1], ["O", -3.2, 0.77, 0.34], ["In", -2.01, -2.8, -0.67], ["In", 0.62, 1.99, -2.85], ["In", 2.85, -0.72, 1.98], ["In", 0.7, -3.25, 1.66]], "+2": [["O", -1.18, 1.23, -0.02], ["In", -0.41, 0.36, 2.29], ["In", -0.48, -2.25, -1.27], ["In", 2.27, 0.18, -1.33], ["O", 1.02, 1.65, -2.22], ["O", 0.95, -1.17, -2.54], ["O", -1.88, -0.85, -2.2], ["In", 1.86, -2.26, 1.47], ["In", -0.41, 3.0, -1.26], ["O", 1.1, -0.91, 3.01], ["O", 3.14, -1.13, 0.25], ["In", -3.04, 0.65, -1.26], ["O", -1.79, -1.24, 2.59], ["O", 0.93, 1.99, 2.58], ["In", -0.42, 0.38, -3.39], ["O", 0.98, -3.39, -0.15]], "0": [["In", -0.95, 1.06, 1.86], ["In", -0.85, -1.75, -1.42], ["In", 1.85, 0.64, -1.42], ["In", 1.38, -1.62, 1.28], ["O", -1.88, 2.13, 0.15], ["O", 0.53, -0.66, -2.79], ["O", 0.57, -0.26, 2.92], ["O", 2.94, -0.65, 0.13], ["O", 0.59, -2.98, -0.32], ["O", 0.61, 2.14, -2.28], ["O", -2.29, -0.3, -2.29], ["O", -2.22, -0.63, 2.44], ["O", -2.19, -2.6, 0.13], ["O", 2.84, 2.14, -0.32], ["O", 0.49, 2.56, 2.46], ["In", -0.84, 0.91, -3.47]]}}}, "notes": {"on all the methods": ["Charges from +6 to −2 were calculated, in a supercell of 80 atoms whose images lie 10.2 Å apart. There, at one mean-value k-point, away from Γ, VASP relaxed 131 defect structures with PBEsol, and then, with r²SCAN, the best at each charge that the defect held. A relaxation stops, often at its first step in the second functional, once it is predicted to gain under 4 meV more in the first or 8 meV in the second (16 after its first step), and that gain is counted. One that runs out of steps may have up to 50 meV left. The size correction (after Kumagai and Oba) uses a static permittivity of 10.5. Of the structures in PBEsol, 48 began from random distortions, at charges of +6, +5, +4, +2, +1 and 0, and seven of these came to no usable end. Where PBEsol left other forms near the best there, the lowest few were relaxed in r²SCAN too. Last, 13 in PBEsol began from the best structure of a nearby charge. That stage found no clearly lower state that is counted. Since the first supercell's size can decide between close structures, one more of them, at a charge of +6, was relaxed in r²SCAN in a larger one too. No clearly lower state came of that.", "No charge more positive than +6 was calculated, though it may reach one, so a level may be missing, and the formation energy too high.", "An electron that might trap itself beside it wasn't sought.", "Only the nearest neighbours are listed, so longer bonds may be left out.", "Every value leaves out spin–orbit coupling, which in r²SCAN hardly changes the host's gap.", "The host was relaxed with its symmetry kept. On a coarser k-mesh that both codes took, VASP's gap with the supercell's PAW files differs from our DFT code's in HSE06 by +0.003 eV (+0.1%), and in DD-RSH-CAM by −0.003 eV (−0.1%).", "DD-RSH-CAM's share of exact exchange comes from the electronic permittivity in r²SCAN, and wasn't made self-consistent. Fitted to the screening in the random-phase approximation on r²SCAN's bands, its inverse range is 1.40 Å⁻¹.", "The search can still miss a lower structure. In 91 settled defects of a random sample, twelve further random starting structures at each charge that they held lowered the least energy at some Fermi level by over 0.1 eV in 11, in r²SCAN's first supercell. The median of those falls was 0.4 eV (17% of the gap), and the largest 1.9 eV. Counting unstable charges too, 27 of 424 states fell by over 0.1 eV. This record's values include no such further random structures.", "To scale any error here, 0.1 eV is 3.8% of this crystal's gap in HSE06. The tests and other runs of ours that the methods' notes cite mostly used earlier builds of the programs."], "on r²SCAN": ["Aligned by the mean electrostatic potential, HSE06's valence-band top lies 0.75 eV below r²SCAN's, and its conduction-band bottom 0.19 eV above r²SCAN's, whose gap is 1.66 eV with the supercell's settings. Unless it is said below, a deep level stays put while those edges move, so its depth changes by that edge's shift.", "With r²SCAN, VASP also relaxed the states that are stable or nearly so in a larger supercell, of 160 atoms whose images lie 14.4 Å apart, and corrected them likewise. That changed their energies by +0.16 eV at +6, −0.01 eV at +5, +0.04 eV at +4, +0.14 eV at +3, +0.05 eV at +2, 0.00 eV at +1 and −0.04 eV at 0. The results include those changes, while the structures and the relaxation that follows a capture are the first cell's. Any other charge takes the change of the nearest one that was repeated. Counting from the valence-band top, the first cell alone gave (+6/+4) at 0.81 eV; (+4/+2) at 1.09 eV; (+2/0) at 1.53 eV.", "The level (+6/+4) takes more than one electron at once (negative U), and there the charge +5 lies 0.27 eV higher. The level (+4/+2) takes more than one electron at once (negative U), and there the charge +3 lies 0.94 eV higher. The level (+2/0) takes more than one electron at once (negative U), and there the charge +1 lies 0.33 eV higher.", "At a charge of 0, it has 4 In at 2.34 to 2.48 Å and 1 O at 2.84 Å, where O had 4 In at 2.14 to 2.23 Å and 1 O at 2.96 Å. At a charge of +2, it has 1 O at 1.70 Å, where O had 4 In at 2.14 to 2.23 Å (of which 4 In are now 2.36 to 3.27 Å away), and lies 0.9 Å off the site. At a charge of +4, it has 2 O at 1.61 Å, where O had 4 In at 2.14 to 2.23 Å (of which 4 In are now 2.56 to 3.83 Å away), and lies 1.9 Å off the site, and one In atom has moved 1.5 Å away from the defect's site. At a charge of +6, it has 3 O at 1.51 to 1.56 Å, where O had 4 In at 2.14 to 2.23 Å (of which 4 In are now 2.98 to 4.05 Å away), and lies 1.9 Å off the site, and one In atom has moved 1.6 Å away from the defect's site.", "At a charge of +1 the defect can capture an electron from the conduction-band bottom, which frees 1.44 eV. The atoms then move, by 2.8 amu^½ Å in mass-weighted distance, and give 1.04 eV to phonons, so the emission peaks at 0.40 eV. Of that relaxation, 0.25 eV is the correction for the cell's size, mostly for the ions' polarisation beyond it. The motion and its forces are only those within the cell. By the forces that set off that motion, the phonons' mean energy is 48 meV, and so the Huang–Rhys factor is 22. That makes the band 0.53 eV wide at half its height in the cold, and 0.62 eV at 300 K. The two states' parabolas cross 0.04 eV up, which is the classical barrier to capture without light. Any error in HSE06's gap passes into these energies. This capture is at the level (+1/0), 1.16 eV above the valence-band top and 1.44 eV below the conduction-band bottom. That isn't among the levels above, since the state at a charge of +1 misses being stable by 0.33 eV where it comes nearest. In that state, with one unpaired electron and 73% of the atoms' spin on one O and one S, it has 4 In at 2.35 to 2.74 Å and 1 O at 2.46 Å, where O had 4 In at 2.14 to 2.23 Å, and lies 0.5 Å off the site. Stiff modes rule the phonons' mean energy, so the Huang–Rhys factor is a lower bound. By these energies so much of what the capture frees goes to phonons that it would hardly give light, so its peak and width are only for information. In our tests of an earlier version of this method in GaN, emission peaks were 0.15 to 0.9 eV too low, or 4 to 26% of its gap.", "At a charge of +6 the correction for the cell's size is 5.6 eV. It takes the charge as a point, and hasn't been tested here at so high a charge, so what rests on that state is less sure than usual.", "The size correction reaches 5.6 eV in the first supercell, so the energy at a charge of +6, +5, +4 and +3 is less sure. HSE06 often makes so wide a gap too narrow, by a few tenths of an eV or, in the widest, by over 2 eV, so levels may lie further from one edge or both than is given, and one just inside the true gap may be missed. The edges' error also passes into the formation energies of charged states, and of those with a shallow or localised carrier.", "The formation energies count from the elements at 0 K, and not from a real growth, since a compound that limits that is held out so that predictions can be checked on it. So they don't tell how readily the defect forms, and may be below zero."], "on HSE06": ["Our DFT code then relaxed the perfect cell and eight of the defect's structures in HSE06, on the same lattice. The perfect cell's atoms hardly moved. The valence-band top and the gap of 2.61 eV are HSE06's by our DFT code for the crystal's own cell, whose atoms were relaxed likewise, but on a k-mesh and with its symmetry kept. That hardly changed the gap.", "At each structure's end our DFT code searched for a lower electronic state, with the net spin free. The atoms were held in that search, so it can miss a state that is lower only once they have moved. For the states that count it found none more than 0.03 eV lower.", "With r²SCAN, VASP also relaxed the states that are stable or nearly so in a larger supercell, of 160 atoms whose images lie 14.4 Å apart, and corrected them likewise. That changed their energies by +0.16 eV at +6, −0.01 eV at +5, +0.04 eV at +4, +0.14 eV at +3, +0.05 eV at +2, 0.00 eV at +1 and −0.04 eV at 0. HSE06 wasn't run in that cell, and its energies at those charges are given the same changes. Any other charge takes the change of the nearest one that was repeated.", "As the Fermi level rises through the gap, the defect's charge goes from +6 to +4, then +2, then 0. (+6/+4) lies 0.91 eV above the valence-band top and 1.70 eV below the conduction-band bottom. It takes more than one electron at once (negative U), and there the charge +5 lies 0.49 eV higher. (+4/+2) lies 1.15 eV above the valence-band top and 1.45 eV below the conduction-band bottom. It takes more than one electron at once (negative U), and there the charge +3 lies 1.20 eV higher. (+2/0) lies 1.54 eV above the valence-band top and 1.06 eV below the conduction-band bottom. It takes more than one electron at once (negative U), and there the charge +1 lies 0.55 eV higher. No negative state was found to be stable in the gap.", "Counting from the valence-band top, the study from r²SCAN's energies, in the same gap, has (+6/+4) at 0.75 eV; (+4/+2) at 1.10 eV; (+2/0) at 1.49 eV.", "At a charge of 0, it has 4 In at 2.35 to 2.48 Å and 1 O at 2.86 Å, where O had 4 In at 2.14 to 2.23 Å and 1 O at 2.96 Å. At a charge of +2, it has 1 O at 1.66 Å, where O had 4 In at 2.14 to 2.23 Å (of which 4 In are now 2.36 to 3.28 Å away), and lies 1.0 Å off the site. At a charge of +4, it has 2 O at 1.58 Å, where O had 4 In at 2.14 to 2.23 Å (of which 4 In are now 2.53 to 3.88 Å away), and lies 1.9 Å off the site, and one In atom has moved 1.4 Å away from the defect's site. At a charge of +6, it has 3 O at 1.50 to 1.55 Å, where O had 4 In at 2.14 to 2.23 Å (of which 4 In are now 2.96 to 4.09 Å away), and lies 1.9 Å off the site, and one In atom has moved 1.5 Å away from the defect's site.", "The defect's own relaxation in HSE06 gained 0.06 eV at +6, 0.05 eV at +5, 0.08 eV at +4, 0.10 eV at +3, 0.05 eV at +2, 0.04 eV at +1 and 0.02 eV at 0.", "The following capture's numbers are only for information, and aren't settled, since one of its two states isn't counted as stable. At a charge of +5 the defect can capture a hole from the valence-band top, which frees 1.40 eV. The atoms then move, by 8.8 amu^½ Å in mass-weighted distance, and give 3.05 eV to phonons, which is more than that, so it gives off no light. Of that relaxation, 0.60 eV is the correction for the cell's size, mostly for the ions' polarisation beyond it. The motion and its forces are only those within the cell. Any error in HSE06's gap passes into these energies. So this capture's relaxation probably includes a step from one well to another, which one pair of parabolas doesn't describe, and no phonon energy, Huang–Rhys factor, barrier or width is given. This capture is at the level (+6/+5), 1.40 eV above the valence-band top and 1.21 eV below the conduction-band bottom. That isn't among the levels above, since the state at a charge of +5 misses being stable by 0.49 eV where it comes nearest. In that state, with one unpaired electron and 45% of the atoms' spin on one S, it has 2 O at 1.51 Å, where O had 4 In at 2.14 to 2.23 Å (of which 4 In are now 2.75 to 3.89 Å away), and lies 1.9 Å off the site, and one In atom has moved 1.6 Å away from the defect's site.", "At a charge of +6 the correction for the cell's size is 4.6 eV. It takes the charge as a point, and hasn't been tested here at so high a charge, so what rests on that state is less sure than usual.", "HSE06 often makes so wide a gap too narrow, by a few tenths of an eV or, in the widest, by over 2 eV, so levels may lie further from one edge or both than is given, and one just inside the true gap may be missed."], "on DD-RSH-CAM": ["Our DFT code then relaxed the perfect cell and eight of the defect's structures in DD-RSH-CAM, on the same lattice. The perfect cell's atoms moved by up to 0.01 Å, which gained 0.03 eV, and the defect's structures were given the same moves beforehand. The valence-band top and the gap of 3.68 eV are DD-RSH-CAM's by our DFT code for the crystal's own cell, whose atoms were relaxed likewise, but on a k-mesh and with its symmetry kept. That hardly changed the gap. DD-RSH-CAM's share of exact exchange falls from 100% at short range to 23% at long range, which is the inverse of the crystal's electronic permittivity, and is half way between at 0.3 Å.", "At each structure's end our DFT code searched for a lower electronic state, with the net spin free. The atoms were held in that search, so it can miss a state that is lower only once they have moved. For the states that count it found none more than 0.03 eV lower.", "With r²SCAN, VASP also relaxed the states that are stable or nearly so in a larger supercell, of 160 atoms whose images lie 14.4 Å apart, and corrected them likewise. That changed their energies by +0.16 eV at +6, −0.01 eV at +5, +0.04 eV at +4, +0.14 eV at +3, +0.05 eV at +2, 0.00 eV at +1 and −0.04 eV at 0. DD-RSH-CAM wasn't run in that cell, and its energies at those charges are given the same changes. Any other charge takes the change of the nearest one that was repeated.", "As the Fermi level rises through the gap, the defect's charge goes from +6 to +4, then +2, then 0. (+6/+4) lies 1.85 eV above the valence-band top and 1.82 eV below the conduction-band bottom. It takes more than one electron at once (negative U), and there the charge +5 lies 0.62 eV higher. (+4/+2) lies 1.99 eV above the valence-band top and 1.69 eV below the conduction-band bottom. It takes more than one electron at once (negative U), and there the charge +3 lies 1.33 eV higher. (+2/0) lies 2.37 eV above the valence-band top and 1.30 eV below the conduction-band bottom. It takes more than one electron at once (negative U), and there the charge +1 lies 0.58 eV higher. No negative state was found to be stable in the gap.", "Counting from the valence-band top, the study from r²SCAN's energies, in HSE06's gap of 2.6 eV, has (+6/+4) at 0.75 eV; (+4/+2) at 1.10 eV; (+2/0) at 1.49 eV. That puts (+6/+4) 1.85 eV, (+4/+2) 1.51 eV and (+2/0) 1.12 eV below HSE06's conduction-band bottom.", "At a charge of 0, it has 4 In at 2.35 to 2.49 Å, where O had 4 In at 2.14 to 2.22 Å. At a charge of +2, it has 1 O at 1.63 Å, where O had 4 In at 2.14 to 2.22 Å (of which 4 In are now 2.37 to 3.32 Å away), and lies 1.0 Å off the site. At a charge of +4, it has 2 O at 1.56 Å, where O had 4 In at 2.14 to 2.22 Å (of which 4 In are now 2.50 to 3.94 Å away), and lies 1.9 Å off the site, and one In atom has moved 1.3 Å off its site. At a charge of +6, it has 3 O at 1.48 to 1.52 Å, where O had 4 In at 2.14 to 2.22 Å (of which 4 In are now 2.97 to 4.14 Å away), and lies 1.9 Å off the site, and one In atom has moved 1.5 Å away from the defect's site.", "The defect's own relaxation in DD-RSH-CAM gained 0.24 eV at +6, 0.17 eV at +5, 0.23 eV at +4, 0.23 eV at +3, 0.12 eV at +2, 0.09 eV at +1 and 0.04 eV at 0.", "At a charge of +6 the correction for the cell's size is 4.6 eV. It takes the charge as a point, and hasn't been tested here at so high a charge, so what rests on that state is less sure than usual.", "In our tests on oxides of Zn, Cd or main-group metals, DD-RSH-CAM's gap was usually wider than the measured one, in nine of them by 0.7 eV on average. So this gap may be too wide, and levels may lie nearer one edge or both than is given."]}, "run_times": ["HSE06 single point, with a search for lower states, in our DFT code (80 atoms): 14 s on one H100.", "HSE06 relaxation, with a search for lower states, in our DFT code, 7 runs (80 atoms): 13 to 38 s each on one H200.", "HSE06 band edges of the host in our DFT code (40 atoms): 54 s on 16 vCPUs (AMD EPYC).", "HSE06 relaxation of the host's own cell in our DFT code (40 atoms): 105 s on 8 vCPUs (AMD EPYC).", "HSE06 band edges of the host in our DFT code (40 atoms): 225 s on 8 vCPUs (Intel Xeon).", "HSE06 relaxation, with a search for lower states, in our DFT code, 2 runs (80 atoms): 18 to 30 s each on one H100.", "DD-RSH-CAM single point, with a search for lower states, in our DFT code (80 atoms): 454 s on 8 vCPUs (AMD EPYC).", "DD-RSH-CAM relaxation, with a search for lower states, in our DFT code (80 atoms): 398 s on 8 vCPUs (AMD EPYC).", "DD-RSH-CAM band edges of the host in our DFT code (40 atoms): 102 s on 16 vCPUs (AMD EPYC).", "DD-RSH-CAM relaxation of the host's own cell in our DFT code (40 atoms): 226 s on 8 vCPUs (Intel Xeon).", "DD-RSH-CAM band edges of the host in our DFT code (40 atoms): 318 s on 8 vCPUs (AMD EPYC).", "DD-RSH-CAM relaxation, with a search for lower states, in our DFT code, 3 runs (80 atoms): 25 to 38 s each on one H100.", "DD-RSH-CAM relaxation, with a search for lower states, in our DFT code, 5 runs (80 atoms): 25 to 51 s each on one H200.", "HSE06 single point, with a search for lower states, in our DFT code (80 atoms): 11 s on one H200.", "HSE06 single point of a reference in our DFT code, 2 runs (2 to 32 atoms): 10 to 114 s each on 8 vCPUs (AMD EPYC).", "r²SCAN single point, with a search for lower states, in our DFT code, 5 runs (80 atoms): 42 to 76 s each on 8 vCPUs (AMD EPYC).", "r²SCAN single point of a reference in our DFT code, 2 runs (2 to 32 atoms): 9 to 12 s each on 8 vCPUs (AMD EPYC)."]}